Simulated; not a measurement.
{"material": "amorphous SiO₂/largely crystalline HfO₂ with an oxide layer of 75% U and 25% Al", "family": "dipole layers between amorphous silica and largely crystalline hafnia", "design": {"dopant": "U", "codopant": "Al", "share": 25}, "added_cations_1e14_per_cm2": {"Al": 1.81, "U": 5.44}, "method": "Learned potentials made this structure. NEP89 quenched the two films, and PET-MAD relaxed them, and then, with every mass set to 25 u, melted the middle of the stack at 5000 K, held it at 3200 K for 4.5 ps, cooled it to 1400 K in 9 ps and then to 100 K, and relaxed it. r²SCAN at 500 eV (PAW, Γ point, dipole correction) then relaxed it for up to 12 steps, towards 0.12 eV/Å. Atoms tagged 0 stayed where the potentials put them, and those tagged 2 moved as one body. The undoped stacks' and crystalline oxides' values were calculated beforehand in the DFT code, with the same PAW files. A threshold shift is the vacuum step of a blank, which is the same stack with a layer of HfO₂, less this stack's.", "check_against_measurements": "This method missed its check: for six elements, differences between mean shifts were 0.32 V off, where 0.25 was allowed and predicting no change gives 0.44. That supports a large change's direction, and not its size. The other quantities are unchecked. Measured with Al alone, in other stacks: +40 mV for each 10¹⁴/cm² (Suarez-Segovia et al., IEEE Electron Device Letters), and +0.12 V for 0.56 nm of its oxide (Zheng et al., IEEE Transactions on Electron Devices, 2022). No measured shift was compared for U.", "limits": "There is no silicon channel, gate metal or fixed charge, and the layer was put at the interface by hand. The potentials have no explicit long-range electrostatics. PET-MAD's energies favour large dipoles more than r²SCAN's do, so it probably exaggerates differences between layers. The slab's free faces can set its gap. The melt's height is fixed by an assumed volume for each oxide, which the added thickness mostly repeats.", "note": "This is one small glass. Its step scatters from glass to glass by 0.6 to 1.2 V, depending on the layer, so only the mean of many is a prediction. A state's shares are as the DFT code divides it among the atoms, and another division would give other shares.", "zero_of_the_shifts": "The blank only adds HfO₂ to HfO₂, which should shift nothing, yet its vacuum step lies 0.26 ± 0.05 V from that of the stack with no layer, for an unknown cause. So the zero of these shifts is unsure by about that much, and those from the blank were mostly more negative than the measured ones. This layer's mean shift is negative from the blank and positive from the stack with no layer, so the calculation doesn't show which way it moves a threshold.", "threshold_shift_of_all_cells_V": {"mean": -0.113, "standard_error": 0.063, "cells": 118, "mean_from_the_stack_with_no_layer": 0.161}, "r2SCAN": {"vacuum_step_hafnia_less_silica_eV": -2.134, "slab_gap_eV": 1.066, "highest_filled_state_shares": {"O": 0.95, "Si": 0.03, "Hf": 0.0, "U": 0.0, "Al": 0.01}, "lowest_empty_state_shares": {"O": 0.1, "Si": 0.0, "Hf": 0.0, "U": 0.89, "Al": 0.0}, "threshold_shift_V": 0.357, "largest_force_left_eV_per_angstrom": 0.094, "dopants": {"Al": {"effective_coordination_number": 3.73, "oxygen_bond_angstrom": 1.744, "share_of_its_oxygens_on_Si": 0.62, "share_of_its_oxygens_on_Hf": 0.25}, "U": {"effective_coordination_number": 5.48, "oxygen_bond_angstrom": 2.069, "share_of_its_oxygens_on_Si": 0.43, "share_of_its_oxygens_on_Hf": 0.37}}, "Si_O_Si_bridges": 35, "oxygens_on_one_Si": 26, "O_O_bonds": 0}, "structure_from_the_learned_potentials": {"cell_angstrom": [10.5, 10.5, 31.0], "elements": "O O Si O Si Si Si O O O O Si O O O O O O O Si O Si O Si O Si Si O O Si O Si O O O O O Si O O Si O Si Si O O Si O O O O Si Si O O O Si O Si O O O O O O O O Si O Si Si O O O O O Hf O O Hf Hf Hf O O Hf O O O O O Hf O O Hf Hf Hf Hf O O O O O Hf O Hf O O O Hf O O O O O O O Hf Hf Hf Hf Hf O Hf Hf O O O O O O Hf O O Hf O O O Hf O O Hf O O O O U O O O O O Al U U O O O O O U Al U O O O O O O U O O O O", "tags": "10101110010010010110101010010010010000111011101000000100111001110110001011212111111121122221121212111121122121122222111111212111111121111221111111111111111111111111111111111", "positions_angstrom": [[3.31, 1.389, 10.318], [4.858, 1.587, 7.913], [4.26, 7.666, 14.307], [4.294, 5.002, 6.991], [1.368, 4.559, 12.168], [2.122, 1.651, 11.414], [10.122, 8.774, 14.045], [9.667, 4.363, 6.395], [8.791, 8.791, 8.539], [1.586, 3.2, 11.35], [9.619, 6.216, 8.059], [8.195, 3.984, 7.016], [4.562, 3.22, 12.283], [8.882, 0.385, 5.444], [7.023, 5.058, 6.66], [6.414, 3.731, 10.483], [2.601, 3.229, 6.179], [8.937, 2.775, 10.918], [5.693, 8.196, 11.047], [2.325, 1.642, 6.28], [1.815, 3.419, 14.597], [7.65, 1.052, 6.29], [6.38, 5.016, 12.81], [9.894, 7.629, 8.795], [1.388, 1.812, 18.825], [5.708, 5.776, 7.248], [1.197, 8.036, 6.519], [4.478, 5.704, 11.159], [0.794, 8.129, 8.117], [0.125, 5.529, 6.965], [5.522, 8.492, 13.756], [8.999, 10.402, 8.544], [2.305, 1.253, 7.883], [2.695, 1.427, 12.94], [0.942, 1.291, 5.538], [7.701, 0.554, 7.842], [5.988, 5.991, 8.835], [3.509, 1.893, 8.79], [7.767, 7.629, 12.522], [3.565, 8.193, 15.639], [3.122, 6.147, 12.09], [0.524, 9.231, 5.667], [6.8, 0.75, 13.807], [5.286, 6.4, 18.876], [2.432, 10.381, 16.635], [8.339, 3.732, 8.613], [5.489, 4.345, 11.632], [3.242, 3.494, 8.8], [4.696, 9.592, 7.356], [5.389, 7.23, 6.586], [7.774, 2.646, 6.237], [4.857, 0.524, 6.655], [4.173, 8.086, 7.264], [8.472, 5.299, 10.784], [3.883, 7.493, 8.757], [3.593, 0.827, 5.671], [8.022, 3.924, 10.171], [10.437, 4.731, 12.89], [6.004, 5.145, 14.378], [1.544, 5.079, 7.625], [6.196, 0.616, 5.756], [6.876, 10.157, 12.57], [5.24, 1.191, 14.037], [10.028, 7.525, 10.385], [0.556, 6.672, 5.898], [8.881, 0.262, 10.095], [3.316, 7.476, 12.949], [10.387, 0.167, 6.024], [2.803, 8.039, 6.403], [2.924, 4.26, 7.394], [6.464, 8.574, 12.41], [10.269, 0.291, 7.634], [5.107, 2.791, 22.005], [8.418, 1.072, 22.839], [6.153, 4.545, 23.732], [8.278, 3.101, 16.04], [1.878, 6.292, 24.709], [5.094, 6.29, 22.332], [7.546, 9.469, 21.068], [0.283, 5.699, 18.092], [2.868, 8.38, 17.51], [1.824, 9.675, 21.013], [6.242, 6.07, 17.567], [8.541, 8.089, 22.819], [9.563, 1.043, 24.487], [7.454, 3.185, 20.994], [1.689, 4.864, 19.18], [6.151, 1.045, 23.739], [8.349, 2.793, 24.834], [3.208, 8.043, 24.67], [7.041, 6.298, 23.114], [1.701, 9.613, 18.997], [4.197, 9.816, 18.572], [1.878, 9.789, 24.713], [4.151, 8.018, 22.815], [7.042, 2.794, 23.114], [1.881, 6.342, 20.832], [8.347, 6.287, 24.829], [5.921, 7.658, 19.651], [7.939, 6.3, 21.176], [9.386, 8.904, 19.124], [0.641, 8.021, 21.476], [9.565, 4.543, 24.474], [0.215, 3.536, 21.047], [5.758, 3.128, 19.884], [3.204, 1.041, 24.66], [0.127, 2.785, 23.771], [1.742, 5.909, 11.237], [7.042, 9.795, 23.117], [8.554, 4.498, 22.791], [2.597, 6.337, 22.844], [8.347, 9.789, 24.84], [0.126, 6.291, 23.773], [0.125, 9.789, 23.782], [6.151, 8.045, 23.741], [0.838, 4.538, 25.547], [4.123, 4.555, 22.869], [4.05, 1.064, 22.783], [6.03, 9.603, 19.764], [2.017, 2.987, 20.501], [8.734, 8.597, 17.151], [10.288, 6.214, 20.104], [9.563, 8.043, 24.483], [9.023, 4.508, 20.777], [3.206, 4.545, 24.659], [3.822, 2.728, 19.186], [2.762, 9.768, 22.895], [3.135, 7.937, 20.907], [0.11, 0.14, 20.874], [5.35, 3.76, 14.956], [9.351, 6.625, 11.952], [5.116, 9.806, 21.956], [0.838, 1.043, 25.556], [10.444, 0.295, 18.938], [1.204, 7.307, 17.527], [3.224, 2.36, 16.335], [0.327, 1.793, 16.102], [1.877, 2.79, 24.707], [0.837, 8.038, 25.554], [2.775, 4.871, 13.059], [9.173, 7.955, 20.866], [3.039, 4.641, 21.153], [8.98, 4.351, 18.698], [2.707, 2.781, 22.845], [0.825, 0.743, 11.179], [9.335, 1.061, 11.9], [9.011, 8.49, 15.202], [10.395, 1.93, 13.529], [8.737, 1.368, 18.297], [5.384, 5.059, 19.766], [7.084, 9.571, 17.888], [5.123, 7.044, 9.882], [7.786, 4.82, 17.063], [10.328, 3.307, 14.9], [7.749, 1.884, 13.136], [7.437, 0.435, 15.285], [5.332, 1.09, 16.757], [3.824, 6.85, 18.359], [4.82, 6.183, 14.638], [3.351, 1.177, 17.925], [0.833, 0.129, 15.888], [7.125, 1.244, 17.276], [6.083, 1.136, 19.356], [8.889, 6.643, 17.524], [2.891, 1.029, 21.011], [9.503, 9.847, 12.904], [0.042, 7.412, 13.345], [10.206, 9.959, 17.046], [3.78, 2.636, 14.179], [7.382, 5.494, 15.14], [10.306, 4.749, 16.301], [6.556, 3.319, 17.988], [0.894, 9.597, 14.559]]}, "structure_after_r2SCAN": {"cell_angstrom": [10.5, 10.5, 31.0], "elements": "O O Si O Si Si Si O O O O Si O O O O O O O Si O Si O Si O Si Si O O Si O Si O O O O O Si O O Si O Si Si O O Si O O O O Si Si O O O Si O Si O O O O O O O O Si O Si Si O O O O O Hf O O Hf Hf Hf O O Hf O O O O O Hf O O Hf Hf Hf Hf O O O O O Hf O Hf O O O Hf O O O O O O O Hf Hf Hf Hf Hf O Hf Hf O O O O O O Hf O O Hf O O O Hf O O Hf O O O O U O O O O O Al U U O O O O O U Al U O O O O O O U O O O O", "tags": "10101110010010010110101010010010010000111011101000000100111001110110001011212111111121122221121212111121122121122222111111212111111121111221111111111111111111111111111111111", "positions_angstrom": [[3.365, 1.367, 10.315], [4.858, 1.587, 7.913], [4.536, 7.617, 14.402], [4.294, 5.002, 6.991], [1.558, 4.54, 12.285], [2.243, 1.628, 11.458], [10.389, 8.791, 14.067], [9.667, 4.363, 6.395], [8.791, 8.791, 8.539], [1.765, 3.194, 11.457], [9.619, 6.216, 8.059], [8.195, 3.984, 7.016], [4.734, 3.206, 12.318], [8.882, 0.385, 5.444], [7.023, 5.058, 6.66], [6.547, 3.783, 10.529], [2.601, 3.229, 6.179], [9.024, 2.712, 10.907], [5.806, 8.157, 11.062], [2.325, 1.642, 6.28], [2.101, 3.278, 14.639], [7.65, 1.052, 6.29], [6.52, 5.043, 12.852], [9.894, 7.629, 8.795], [1.814, 1.753, 18.918], [5.708, 5.776, 7.248], [1.197, 8.036, 6.519], [4.586, 5.703, 11.22], [0.794, 8.129, 8.117], [0.125, 5.529, 6.965], [5.773, 8.434, 13.787], [8.999, 10.402, 8.544], [2.305, 1.253, 7.883], [2.9, 1.336, 12.944], [0.942, 1.291, 5.538], [7.701, 0.554, 7.842], [5.988, 5.991, 8.835], [3.509, 1.893, 8.79], [7.951, 7.597, 12.49], [3.883, 8.181, 15.738], [3.28, 6.147, 12.202], [0.524, 9.231, 5.667], [6.967, 0.667, 13.848], [5.739, 6.375, 18.954], [2.796, 10.336, 16.737], [8.339, 3.732, 8.613], [5.622, 4.38, 11.676], [3.242, 3.494, 8.8], [4.696, 9.592, 7.356], [5.389, 7.23, 6.586], [7.774, 2.646, 6.237], [4.857, 0.524, 6.655], [4.173, 8.086, 7.264], [8.72, 5.222, 10.843], [3.883, 7.493, 8.757], [3.593, 0.827, 5.671], [8.146, 3.912, 10.182], [10.65, 4.688, 13.053], [6.24, 5.081, 14.444], [1.544, 5.079, 7.625], [6.196, 0.616, 5.756], [7.068, 10.117, 12.566], [5.398, 1.059, 14.094], [10.104, 7.553, 10.383], [0.556, 6.672, 5.898], [8.963, 0.23, 10.11], [3.526, 7.435, 13.098], [10.387, 0.167, 6.024], [2.803, 8.039, 6.403], [2.924, 4.26, 7.394], [6.636, 8.523, 12.392], [10.269, 0.291, 7.634], [5.596, 2.757, 22.073], [8.916, 1.047, 22.902], [6.65, 4.513, 23.804], [8.629, 2.99, 16.102], [2.376, 6.259, 24.781], [5.598, 6.261, 22.401], [8.023, 9.424, 21.132], [0.746, 5.6, 18.174], [3.275, 8.332, 17.634], [2.278, 9.63, 21.114], [6.663, 6.042, 17.614], [9.035, 8.06, 22.89], [10.061, 1.01, 24.559], [7.93, 3.166, 21.052], [2.165, 4.789, 19.242], [6.649, 1.012, 23.812], [8.847, 2.76, 24.906], [3.705, 8.011, 24.742], [7.538, 6.265, 23.186], [2.127, 9.556, 19.093], [4.623, 9.786, 18.633], [2.376, 9.756, 24.785], [4.643, 7.975, 22.898], [7.539, 2.762, 23.186], [2.381, 6.301, 20.893], [8.845, 6.255, 24.901], [6.402, 7.645, 19.681], [8.421, 6.276, 21.244], [9.809, 8.833, 19.18], [1.128, 7.944, 21.558], [10.063, 4.511, 24.546], [0.715, 3.572, 21.164], [6.207, 3.092, 19.992], [3.701, 1.008, 24.732], [0.624, 2.753, 23.843], [1.871, 5.92, 11.384], [7.539, 9.762, 23.189], [9.041, 4.47, 22.861], [3.111, 6.302, 22.914], [8.844, 9.756, 24.912], [0.623, 6.258, 23.845], [0.623, 9.756, 23.854], [6.648, 8.012, 23.813], [1.336, 4.506, 25.619], [4.623, 4.532, 22.948], [4.531, 1.03, 22.859], [6.461, 9.587, 19.896], [2.495, 2.968, 20.598], [9.136, 8.535, 17.227], [10.753, 6.176, 20.141], [10.061, 8.011, 24.555], [9.498, 4.491, 20.858], [3.703, 4.512, 24.731], [4.264, 2.696, 19.26], [3.265, 9.734, 22.97], [3.618, 7.905, 20.979], [0.53, 0.033, 20.953], [5.558, 3.676, 14.935], [9.554, 6.618, 11.96], [5.607, 9.778, 21.998], [1.336, 1.011, 25.628], [10.846, 0.207, 19.025], [1.632, 7.23, 17.642], [3.561, 2.278, 16.412], [0.667, 1.711, 16.122], [2.375, 2.758, 24.779], [1.334, 8.005, 25.626], [2.971, 4.854, 13.165], [9.661, 7.92, 20.944], [3.546, 4.609, 21.218], [9.422, 4.322, 18.77], [3.205, 2.744, 22.913], [0.894, 0.778, 11.25], [9.396, 1.014, 11.914], [9.341, 8.477, 15.274], [10.531, 1.919, 13.57], [9.159, 1.3, 18.35], [5.875, 5.034, 19.839], [7.516, 9.57, 17.94], [5.151, 7.065, 9.864], [8.207, 4.781, 17.148], [10.566, 3.22, 14.958], [7.859, 1.855, 13.176], [7.653, 0.368, 15.303], [5.716, 1.155, 16.876], [4.257, 6.804, 18.473], [5.107, 6.15, 14.792], [3.739, 1.139, 18.019], [1.214, 0.054, 15.942], [7.536, 1.197, 17.323], [6.52, 1.108, 19.432], [9.331, 6.565, 17.546], [3.349, 0.98, 21.073], [9.661, 9.854, 12.992], [0.267, 7.443, 13.317], [10.628, 9.87, 17.118], [3.988, 2.55, 14.19], [7.657, 5.323, 15.19], [10.674, 4.637, 16.371], [7.011, 3.31, 18.071], [1.177, 9.62, 14.542]]}, "run_times": ["melt and quench of 2 cells with the learned potential PET-MAD, 64 runs (173 atoms): 2,999 to 6,741 s each on 4 vCPUs (AMD EPYC, Intel Xeon).", "r²SCAN relaxation, 126 runs (173 atoms): 633 to 6,068 s each on 16 vCPUs (AMD EPYC, Intel Xeon).", "HSE06 single point, 4 runs (173 atoms): 687 to 966 s each on 16 vCPUs (AMD EPYC, Intel Xeon)."]}